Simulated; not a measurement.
{"series": "Capture at the (+2/+1) level of Al_Ga in wurtzite GaN, alone and with a neighbouring defect", "what_changes": "the neighbour", "about": "These values are gathered from the members' own records, and the series may have further members that aren't given here. A pair of members is compared in the methods that have both. The methods disagree on it if two put it in opposite orders, each by more than any stated margin, and it's otherwise too close to tell if one is within that margin. Signs are counted likewise. A percentage is null where the mean size is within the margin. Agreement between methods doesn't show that they're right.", "quantities": [{"quantity": "the level above the valence band, in eV", "methods_and_checks": ["DFT, in supercells of 120 to 224 sites, with the screened hybrid HSE06, r²SCAN with 1/ε∞ of exact exchange (DD-r²SCAN), the middle-range hybrid HISS and plain r²SCAN. Each has its own band edges and its own curves, along the line between the two charges' minima. A small v is a vacancy. HSE06's levels passed their lab check, missing 55 measured ones, mostly in Si, Ge and GaN, by 0.13 eV on average (10% of the gap), while HISS's and r²SCAN's failed it. HSE06's differences within a host missed by 0.14 eV, nearly their own mean size, its only three in oxides were about 0.4 eV too shallow, and no gate oxide or silicon nitride was checked."], "members": [{"member": "Al_Ga–v_N", "note": "+2 is never the stable charge. Its own record has further notes. It's outside the gap in r²SCAN.", "HSE06": 0.45, "DD-r²SCAN": 0.74, "HISS": 0.92, "r²SCAN": -0.07}, {"member": "Al_Ga–N_i", "note": "Its own record has further notes. It's outside the gap in r²SCAN.", "HSE06": 0.35, "DD-r²SCAN": 0.43, "HISS": 0.58, "r²SCAN": -0.22}, {"member": "Al_Ga–F_N", "note": "+1 is never the stable charge. Its own record has further notes.", "HSE06": 2.75, "DD-r²SCAN": 2.96, "HISS": 3.24, "r²SCAN": 2.15}, {"member": "Al_Ga–Mn_Ga", "note": "Its own record has further notes.", "HSE06": 0.39, "DD-r²SCAN": 0.52, "HISS": 0.37, "r²SCAN": 0.32}, {"member": "Al_Ga–Ga_i", "note": "+2 is never the stable charge if another defect of the same atoms counts at +3.", "HSE06": 2.02, "DD-r²SCAN": 2.27, "HISS": 2.38, "r²SCAN": 1.5}, {"member": "Al_Ga–As_N", "note": "Its own record has further notes. It's outside the gap in r²SCAN.", "HSE06": 0.1, "HISS": 0.37, "r²SCAN": -0.68}]}, {"quantity": "the mean of the two charges' relaxation energies, in eV", "methods_and_checks": ["DFT, in supercells of 120 to 224 sites, with the screened hybrid HSE06, r²SCAN with 1/ε∞ of exact exchange (DD-r²SCAN), the middle-range hybrid HISS and plain r²SCAN. Each has its own band edges and its own curves, along the line between the two charges' minima. A small v is a vacancy. These missed their lab check: 20 in HSE06, mostly in GaN, were too large by 0.17 eV on average (53% of their mean), as an offset and not a factor, though changes within a host were good to 28%."], "members": [{"member": "Al_Ga–v_N", "note": "+2 is never the stable charge. Its own record has further notes. r²SCAN's rests on an extended curve.", "HSE06": 0.91, "DD-r²SCAN": 0.93, "r²SCAN": 0.79}, {"member": "Al_Ga–N_i", "note": "Its own record has further notes. DD-r²SCAN's and r²SCAN's rest on an extended curve.", "HSE06": 1.33, "HISS": 1.53, "r²SCAN": 1.12}, {"member": "Al_Ga–F_N", "note": "+1 is never the stable charge. Its own record has further notes. HSE06's, DD-r²SCAN's, HISS's and r²SCAN's rest on an extended curve."}, {"member": "Al_Ga–Mn_Ga", "note": "Its own record has further notes.", "DD-r²SCAN": 0.7, "r²SCAN": 0.63}, {"member": "Al_Ga–Ga_i", "note": "+2 is never the stable charge if another defect of the same atoms counts at +3.", "HSE06": 0.92, "DD-r²SCAN": 0.95, "HISS": 1.0, "r²SCAN": 0.79}, {"member": "Al_Ga–As_N", "note": "Its own record has further notes. HSE06's, DD-r²SCAN's and r²SCAN's rest on an extended curve.", "HSE06": 1.54, "DD-r²SCAN": 1.57, "HISS": 1.83}]}, {"quantity": "the classical barrier to capturing an electron, in eV, where the level is in the gap and the curves give one under 2.5", "methods_and_checks": ["DFT, in supercells of 120 to 224 sites, with the screened hybrid HSE06, r²SCAN with 1/ε∞ of exact exchange (DD-r²SCAN), the middle-range hybrid HISS and plain r²SCAN. Each has its own band edges and its own curves, along the line between the two charges' minima. A small v is a vacancy. These missed their lab check: half of 16 in HSE06 were 0.12 to 2.3 eV where the measured activation energy is under 0.09, so a high one doesn't show that the real capture is slow."], "members": [{"member": "Al_Ga–v_N", "note": "+2 is never the stable charge. Its own record has further notes. HSE06's and DD-r²SCAN's rest on an extended curve."}, {"member": "Al_Ga–N_i", "note": "Its own record has further notes. HSE06's is not found, as the level stops moving."}, {"member": "Al_Ga–F_N", "note": "+1 is never the stable charge. Its own record has further notes. HSE06's, DD-r²SCAN's, HISS's and r²SCAN's rest on an extended curve.", "HSE06": 0.04, "DD-r²SCAN": 0.02, "HISS": 0.02}, {"member": "Al_Ga–Mn_Ga", "note": "Its own record has further notes. HSE06's, DD-r²SCAN's and r²SCAN's rest on an extended curve."}, {"member": "Al_Ga–Ga_i", "note": "+2 is never the stable charge if another defect of the same atoms counts at +3. HSE06's and r²SCAN's rest on an extended curve.", "HSE06": 0.04, "r²SCAN": 0.0}, {"member": "Al_Ga–As_N", "note": "Its own record has further notes. HSE06's, DD-r²SCAN's and HISS's rest on an extended curve."}]}, {"quantity": "the classical barrier to capturing a hole, in eV, where the level is in the gap and the curves give one under 2.5", "methods_and_checks": ["DFT, in supercells of 120 to 224 sites, with the screened hybrid HSE06, r²SCAN with 1/ε∞ of exact exchange (DD-r²SCAN), the middle-range hybrid HISS and plain r²SCAN. Each has its own band edges and its own curves, along the line between the two charges' minima. A small v is a vacancy. These missed their lab check: half of 16 in HSE06 were 0.12 to 2.3 eV where the measured activation energy is under 0.09, so a high one doesn't show that the real capture is slow."], "members": [{"member": "Al_Ga–v_N", "note": "+2 is never the stable charge. Its own record has further notes.", "HSE06": 0.05, "DD-r²SCAN": 0.01, "HISS": 0.0}, {"member": "Al_Ga–N_i", "note": "Its own record has further notes. DD-r²SCAN's rests on an extended curve."}, {"member": "Al_Ga–F_N", "note": "+1 is never the stable charge. Its own record has further notes."}, {"member": "Al_Ga–Mn_Ga", "note": "Its own record has further notes.", "HSE06": 0.03, "DD-r²SCAN": 0.01, "HISS": 0.04, "r²SCAN": 0.03}, {"member": "Al_Ga–Ga_i", "note": "+2 is never the stable charge if another defect of the same atoms counts at +3."}, {"member": "Al_Ga–As_N", "note": "Its own record has further notes."}]}]}